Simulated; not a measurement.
{"formula": "Sr8AuGa2", "space_group": "Cm", "property": "magnetic ground state among collinear orders", "method": {"name": "r²SCAN", "program": "dft", "known_error": "On metals with no moment on V to Ni or in an f shell in our tests, it told rightly whether a magnet has a net moment or is an antiferromagnet in 4 of 7, gave moments to 7 of 18 that have no magnetic order, and made weak magnets' moments several times too large. Its competing phases and elements may have used any of our builds. Put on one zero, their energies agreed within 0.13 meV per atom in nine of ten, but about one magnetic run in fifty ended in another state."}, "notes": ["The moments are spins alone, and a site's is that within a sphere whose radius is about 0.4 of its atom's shortest bond.", "A label such as Sr3 counts that element's sites, in the structure's order.", "The values with spin–orbit coupling rest on a further run, with no atom moved and the spins started along c. All the others leave it out.", "The polarisation is averaged over about 0.1 eV.", "r²SCAN can give a metal moments that are too large, or that the real one lacks, and can choose the wrong order."], "caution": "Some of these results are doubtful; see the notes after them.", "structure": {"cell": {"a": 9.851, "b": 14.139, "c": 7.039, "beta": 109.53}, "sites": [["Sr", "2a", 0, 0, 0], ["Sr", "2a", 0.2774, 0, 0.5873], ["Sr", "4b", 0.1317, 0.3048, 0.7703], ["Sr", "4b", 0.3466, 0.3678, 0.3863], ["Sr", "4b", 0.4281, 0.1368, 0.1617], ["Au", "2a", 0.6453, 0, 0.0144], ["Ga", "4b", 0.1465, 0.1849, 0.3041]], "relaxed_in": "r²SCAN", "starting_structure": "a calculated one from the Alexandria database"}, "values": {"magnetic_order": "ferromagnetic", "kind_of_order_is_decided_in_this_method": true, "net_moment_μB_per_formula_unit": 0.76, "magnetisation_T": 0.019, "site_moments_μB": {"Sr3": 0.03, "Au": -0.03, "Ga": -0.07}, "spin_polarisation_at_fermi_level_percent": 39, "with_spin_orbit": {"net_spin_moment_μB_per_formula_unit": 0.78}, "without_it_on_the_same_k_points": {"net_spin_moment_μB_per_formula_unit": 0.74}, "list_of_orders": [{"order": "parallel spins", "energy_meV_per_magnetic_atom": 0}, {"order": "no moments", "energy_meV_per_magnetic_atom": 36}]}, "ground_state": {"method": "r²SCAN", "program": "dft", "energy_above_hull_meV_per_atom": 90}, "notes_on_the_results": {"notes": ["By their coarse meshes of k-points, the list's energies can be several meV off.", "This is the lowest state found from nine collinear starts. The list's distances and energies, per Ga, are from rougher runs with fewer k-points, on the structure relaxed from parallel spins. With the two compared states relaxed and with the full k-points, the best other state lies 33 meV per Ga higher. Most of the moment lies outside the spheres of the atoms that count as magnetic, so these energies aren't couplings between those atoms' spins."]}}